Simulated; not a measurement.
{"formula": "TiPdZnIn", "space_group": "F-43m", "property": "Bader charges", "method": {"name": "r²SCAN, with Bader's analysis of the density", "program": "our DFT code", "known_error": "In our tests on over 100 crystals, our DFT code's and VASP's mean charges of an element differed by 0.01 e in the median, and by about 0.3 e at most, in perchlorates, where our DFT code's match a calculation with all the electrons."}, "notes": ["A Bader charge is not an oxidation state: in a salt it's usually smaller, and in an alloy it also counts how the atoms share the space.", "Our own script averages the atoms' charges, and gives any maximum of the density on a bond between two like atoms of a non-metal or metalloid to those atoms.", "Electrons between the atoms, as in an electride, count as an atom's unless the density has a maximum there."], "values": {"mean_charges_e": {"Ti": 1.33, "Pd": -1.18, "Zn": -0.32, "In": 0.17}, "mean_basin_volumes_Å3": {"Ti": 11.2, "Pd": 20.6, "Zn": 15.7, "In": 17.9}}, "structure": {"cell": {"a": 6.399}, "sites": [["Ti", "4a", 0, 0, 0], ["Pd", "4c", 0.25, 0.25, 0.25], ["Zn", "4d", 0.75, 0.75, 0.75], ["In", "4b", 0.5, 0.5, 0.5]], "relaxed_in": "r²SCAN", "starting_structure": "a calculated one from the Alexandria database"}, "ground_state": {"method": "r²SCAN", "program": "our DFT code", "energy_above_hull_meV_per_atom": 82, "magnetic_order": "none"}, "run_times": {"this_property": ["Our DFT code, r²SCAN single point with Bader charges (4 atoms, 3,456 k-points): 13 s on 4 vCPUs (AMD EPYC)."]}}